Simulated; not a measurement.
{"formula": "NaGe3P3", "space_group": "Pmc2_1", "property": "relaxed structure and ground state", "method": {"name": "optB86b-vdW", "program": "VASP 6.6.1", "in_general": "The crystal is relaxed with density functional theory in VASP, a plane-wave PAW code, using optB86b-vdW, a nonlocal van der Waals functional, with spin. DFT starts from a learned potential's guess (PET-MAD or PET-OMat) where that lies near the starting structure, and from the starting structure too where the guess goes far. A few collinear magnetic orders are tried wherever a moment survives, and the relaxation keeps the starting symmetry unless such an order lowers it. All this is at 0 K, for perfectly ordered crystals, without zero-point energy, spin–orbit coupling or a Hubbard U. VASP gives the energies, forces and stresses, and our own optimiser moves the atoms and the cell, with the stress corrected for the finite cutoff."}, "structure": {"cell": {"a": 3.64, "b": 8.341, "c": 10.374}, "sites": [["Na", "2a", 0, 0.131, 0], ["Ge", "2a", 0, 0.2059, 0.2811], ["Ge", "2a", 0, 0.499, 0.8535], ["Ge", "2b", 0.5, 0.3135, 0.5876], ["P", "2a", 0, 0.2623, 0.7247], ["P", "2b", 0.5, 0.1261, 0.4202], ["P", "2b", 0.5, 0.4305, 0.994]], "relaxed_in": "optB86b-vdW", "starting_structure": "a measured one from the Crystallography Open Database", "before_relaxation": {"space_group": "Pmc2_1", "cell": {"a": 3.628, "b": 8.407, "c": 10.332}, "sites": [["Na", "2a", 0, 0.13, 0], ["Ge", "2a", 0, 0.2058, 0.277], ["Ge", "2a", 0, 0.4969, 0.8549], ["Ge", "2b", 0.5, 0.3148, 0.588], ["P", "2a", 0, 0.2654, 0.7242], ["P", "2b", 0.5, 0.1288, 0.423], ["P", "2b", 0.5, 0.4323, 0.9948]]}}, "values": {"volume_Å3_per_atom": 22.5, "density_g_per_cm3": 3.52, "formation_energy_eV_per_atom": -0.189, "band_gap_eV": 1.05, "least_direct_gap_eV": 1.41, "magnetic_order": "none"}, "measured": ["Measured at 93 K: a = 3.628 Å, b = 8.407 Å and c = 10.332 Å (Feng et al., Dalton Transactions, 2011; COD 7017702). The relaxed volume is 0.1% smaller. In the measured cell, the relaxed fractional coordinates put every atom within 0.05 Å of its measured place."], "notes_on_the_results": {"notes": ["Relaxed NaGe₃P₃: space group Pmc2_1, 14 atoms in the primitive cell, 22.50 Å³ per atom, 3.52 g/cm³", "Neighbours: Na has 5 P (2 at 2.93, 1 at 3.06 and 2 at 3.09 Å) and 1 Ge at 2.98 Å. Ge1 has 2 P at 2.42 Å, 1 Ge at 2.57 Å and 1 Na at 2.98 Å. Ge2 has 3 P (1 at 2.38 and 2 at 2.40 Å) and 1 Ge at 2.57 Å [GeP₃, with angles of 98 and 99°]. Ge3 has 4 P (1 at 2.34 and 3 at 2.35 Å) [GeP₄ tetrahedron, angles 102 to 115°]. P1 has 3 Ge (2 at 2.35 and 1 at 2.38 Å) and 1 Na at 3.06 Å. P2 and P3 have 3 Ge at 2.34 to 2.42 Å and 2 Na at 2.93 to 3.09 Å. The shortest Na–Na distance is 3.64 Å.", "Formation energy: −0.189 eV per atom, from bcc Na (space group Im-3m), Ge (space group Fd-3m) and black P (space group Cmce; measured enthalpies usually start from red P or else from white P, which lies higher).", "Magnetism: no moments survive from a start with parallel spins.", "Band gap (optB86b-vdW): 1.05 eV, indirect, from the zone-boundary point k = (0, 0.5, 0) to the zone-boundary point k = (0.5, 0, 0). The least direct gap is 1.41 eV, at a point near k = (0, 0, 0.41). Here k is in the reciprocal axes of the conventional cell."]}, "run_times": {"this_calculation": ["VASP, optB86b-vdW single point, 2 runs (14 atoms): 48 s (16 k-points, spin-polarised, light settings) and 69 s (72 k-points) on 16 vCPUs (AMD EPYC).", "The learned potential PET-OMat, finite-difference Hessian to precondition DFT's relaxation (14 atoms): 8 s on 4 vCPUs (AMD EPYC).", "VASP, optB86b-vdW relaxation (14 atoms, 16 k-points, 4 steps): 1.9 min on 16 vCPUs (AMD EPYC).", "VASP, optB86b-vdW single point with band energies (14 atoms, 32 k-points, bands at 102 k-points): 2.6 min on 16 vCPUs (Intel Xeon).", "Together these used 1.7 vCPU-hours."]}}